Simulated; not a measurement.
{"step": "HCOOH* → COOH* + H*", "covered_by": "(EtCp)*, 2 in the cell, or 1.2 a nm²", "abbreviations": {"EtCp": "ethylcyclopentadienyl, C7H9"}, "face": "Ir(111)", "about": "Part of a network of reactions for the thermal atomic layer deposition of Ir on itself. The slab was cut from the crystal at rev-vdW-DF2's lattice (a = 3.859 Å), and is 11.1 Å thick, with its lowest 67% of atoms held. In rev-vdW-DF2's tests of this slab with Cl, CO and an adatom, a finer k-mesh than the energies' moved an energy of adsorption by up to 0.02 eV (1.0%), a wider cell (where the site was the same) by 0.05 eV (2.3%), and more held layers by 0.06 eV (2.9%), where the percentages are of those energies' mean size.", "method": "Plane-wave PAW DFT in our DFT code. rev-vdW-DF2 made the structures and vibrations, from starts that learned potentials proposed, and r²SCAN+rVV10, optB88-vdW and RPBE are single points on those structures. optB88-vdW is close kin to rev-vdW-DF2, so their agreement shows little. RPBE has no dispersion, so it binds large fragments too weakly, to the slab and to each other. A star marks what is adsorbed. Energies are electronic, with no zero-point energy unless they say so. PET-MAD ran with D3 dispersion. The slab is Ir150, with its lowest 100 atoms held, in a cell of 1.61 nm² by 27.5 Å, with a dipole correction. Its k-mesh is 2×2 shifted for structures and 3×3 shifted for energies, which are extrapolated from a Gaussian smearing of 0.2 eV. Each energy had a search for lower electronic states. rev-vdW-DF2's also tested for a magnet, and the other methods have spin only where it found one. In a bond or a structure the slab's atoms are marked (s) and the layer's (l), and z is from the slab's highest atom under the layer alone. Atoms count as bonded within 1.22 times the sum of their covalent radii plus 0.1 Å, and hollows of different stacking aren't told apart. Wavenumbers are with the slab held still, so by the reduced mass the stretch of a bond to one of its atoms is too low, by up to about half where that atom is much the lighter. The layer is held still too, so the stretch of a heavy atom's bond to one of its light atoms can be several times too low. The layer's copies are spectators, and whatever the equation names is added to them. Every structure has that same count, which stay whole on the slab but are arranged anew, and its energy is taken against the layer alone, as its own search arranged it, which needn't be the lowest way. What is added can squeeze the spectators into the rest of a small cell, which can cost more than on a wide face at this coverage. Only a metal atom that is added, bare or in a complex, may bond to spectators, and not if one of its ligands is their like. Any other bond to one counts as another species, and so as another step. Whether such a layer would form, or last at a process's temperature, isn't tested here. Each reactant and product is at its lowest found, in a cell of its own with the whole layer.", "the_layer_alone_in_rev-vdW-DF2": {"copies_by_their_bonds": {"C to 1 Ir (×5)": 2}}, "search": "The learned potential PET-MAD began 18 scans and 40 guesses with the bonds half made, tried tops in 112 further arrangements of the spectators, and refined the lowest. DFT tried 3 of its lowest paths, and a lower one may exist. Moves between sites, of the spectators too, are taken to be faster than the step.", "known_errors": ["Against 15 barriers of small molecules on Ru, Rh, Ir and NiAl, derived from measurements (three are those of functionals that match molecular beams, one of them RPBE), the mean absolute error was 0.41 eV (46% of the mean size) in rev-vdW-DF2, 0.50 (55%) in r²SCAN+rVV10, 0.35 (39%) in optB88-vdW and 0.16 (18%) in RPBE. On average rev-vdW-DF2 put the 7 from the gas 0.56 eV (77%) too low, the 5 splittings on the surface 0.29 eV (31%) too low and the 3 recombinations 0.28 eV (22%) too high. In rev-vdW-DF2, 29 differences between them of over 0.2 eV (0.87 on average) were 58% off, and 86% had the right sign. So rev-vdW-DF2 missed our pass mark (0.2 eV and 25%, with differences under 50% off and 85% right in sign). RPBE met it. Trends between faces are barely tested. No measured case had a halogen, a precursor or a large ligand, or was on Mo or a silicide.", "That check is of clean faces. Among spectators only two values were checked, water's binding among O on Ru and CO's barrier to burning among O on Rh (with 0.44 of a layer, against the measured 0.5), and the mean absolute error was 0.18 eV (20% of the mean size) in rev-vdW-DF2, 0.33 (37%) in r²SCAN+rVV10, 0.18 (21%) in optB88-vdW and 0.27 (30%) in RPBE. These are too few for a pass.", "A lower arrangement may exist. A fragment that is no step's reactant has seldom had such a start.", "Of 161 random states and tops on covered faces, a search twice as long from another seed found one lower by over 0.1 eV for 29 (18%), by 1.12 eV at most, and only a higher one for 25. It found one for 1 of the 2 that had none.", "In 14 random cases with no spin in the narrower cells, VASP's r²SCAN+rVV10 gave the saddles' heights over their two ends within 0.008 eV of this program's on average (1.0% of their mean size), and 0.04 eV at worst."], "outcome": "The top is a saddle that was converged on DFT's forces, with a negative curvature along its mode. DFT relaxations from its two sides gave the structures before and after it. Those could stop at 0.05 eV/Å, so either may be a shelf and no true minimum.", "top_above_the_reactants_eV": {"covered": {"rev-vdW-DF2": 0.58, "r²SCAN+rVV10": 0.58, "optB88-vdW": 0.63, "RPBE": 0.66, "range": "0.08 eV, 13% of their mean size (0.05 eV without RPBE)"}, "clean": {"rev-vdW-DF2": 0.65, "r²SCAN+rVV10": 0.65, "optB88-vdW": 0.7, "RPBE": 0.82}}, "top_above_the_free_molecule_eV": {"covered": {"rev-vdW-DF2": -0.06, "r²SCAN+rVV10": -0.27, "optB88-vdW": -0.05, "RPBE": 0.84, "range": "1.11 eV, 364% of their mean size (0.22 eV without RPBE)", "signs": "differ, but only by RPBE's"}, "clean": {"rev-vdW-DF2": -0.09, "r²SCAN+rVV10": -0.31, "optB88-vdW": -0.05, "RPBE": 0.76}}, "top_above_the_products_eV": {"covered": {"rev-vdW-DF2": 1.31, "r²SCAN+rVV10": 1.5, "optB88-vdW": 1.27, "RPBE": 1.17, "range": "0.33 eV, 25% of their mean size (0.23 eV without RPBE)"}, "clean": {"rev-vdW-DF2": 1.35, "r²SCAN+rVV10": 1.52, "optB88-vdW": 1.34, "RPBE": 1.37}}, "reaction_energy_eV": {"covered": {"rev-vdW-DF2": -0.73, "r²SCAN+rVV10": -0.92, "optB88-vdW": -0.63, "RPBE": -0.52, "range": "0.40 eV, 57% of their mean size (0.29 eV without RPBE)", "signs": "agree"}, "clean": {"rev-vdW-DF2": -0.7, "r²SCAN+rVV10": -0.87, "optB88-vdW": -0.64, "RPBE": -0.56}}, "rise_of_the_top_from_the_clean_face_eV": {"rev-vdW-DF2": 0.03, "r²SCAN+rVV10": 0.04, "optB88-vdW": 0.0, "RPBE": 0.07, "range": "0.07 eV, of values near zero (0.04 eV without RPBE)", "signs": "too near zero to tell"}, "rates": {"about": "By transition-state theory, at kT/h over the highest in free energy of the top and the two sides, with no tunnelling, diffusion or count of equivalent paths. Where two fragments meet, a constant is per site, and is to be multiplied by both coverages. The adsorbate's atoms vibrate harmonically on a rigid slab, with imaginary modes and those under 50 cm⁻¹ raised to that, which understates the entropy of what is loosely bound. They leave out the layer's own vibrations and the entropy of its arrangements.", "°C": [200, 300, 400], "forward": {"rev-vdW-DF2_zero_point_change_to_the_top_eV": -0.06, "rev-vdW-DF2_prefactor_over_the_top_at_300_°C_per_s": "4.5e+11", "log10_rate_constant_per_s": {"rev-vdW-DF2": [6.0, 7.0, 7.7], "r²SCAN+rVV10": [6.0, 7.0, 7.7], "optB88-vdW": [5.5, 6.6, 7.3], "RPBE": [5.3, 6.4, 7.2], "range": [0.7, 0.6, 0.5], "range_without_RPBE": [0.5, 0.4, 0.4]}}, "backward": {"rev-vdW-DF2_zero_point_change_to_the_top_eV": 0.05, "rev-vdW-DF2_prefactor_over_the_top_at_300_°C_per_s": "3.4e+12", "log10_rate_constant_per_s": {"rev-vdW-DF2": [-2.0, 0.6, 2.4], "r²SCAN+rVV10": [-4.0, -1.1, 0.9], "optB88-vdW": [-1.5, 1.0, 2.7], "RPBE": [-0.5, 1.8, 3.4], "range": [3.5, 2.9, 2.5], "range_without_RPBE": [2.5, 2.1, 1.8]}}, "from_the_gas": {"about": "Of an ideal gas that is trapped at every collision, and then either leaves or takes this step, on 15 sites a nm². It assumes a free way to where the path begins, which may be a ready hole in the layer, so the real chance may be orders of magnitude lower.", "collisions_per_site_and_s_at_10_Pa": [12000.0, 11000.0, 10000.0], "log10_chance_per_collision_if_the_way_in_is_free": {"rev-vdW-DF2": [-4.0, -4.1, -4.2], "r²SCAN+rVV10": [-1.8, -2.3, -2.6], "optB88-vdW": [-4.1, -4.2, -4.2], "RPBE": [-13.6, -12.0, -10.9], "range": [11.8, 9.7, 8.3], "range_without_RPBE": [2.3, 1.9, 1.6]}}}, "in_rev-vdW-DF2": {"apart": {"HCOOH*": "O to 1 Ir", "H*": "H to 3 Ir", "COOH*": "O to 1 Ir; C to 1 Ir"}, "along_the_path": {"before": {"eV_against_the_top_on_the_structures_mesh": -0.25, "parting_C2–H3_Å": 1.11, "bonded": "O to 1 Ir (×2); C to 1 Ir"}, "top": {"eV_against_the_top_on_the_structures_mesh": 0.0, "parting_C2–H3_Å": 1.18, "bonded": "O to 1 Ir; C to 1 Ir"}, "after": {"eV_against_the_top_on_the_structures_mesh": -1.22, "parting_C2–H3_Å": 2.75, "bonded": "O to 1 Ir; C to 1 Ir; H to 1 Ir"}}, "at_the_top": {"bonds_to_the_slab_Å": {"O1–Ir(s)": [2.07], "C2–Ir(s)": [2.15]}, "own_bonds_Å": {"O1–C2": 1.33, "C2–H3": 1.18, "C2–O4": 1.38, "O4–H5": 0.98}, "bader_charge_e": -0.4, "bader_charges_e": {"O1": -0.98, "C2": 1.05, "H3": 0.02, "O4": -1.04, "H5": 0.56}, "work_function_eV": {"the_layer_alone": 4.25, "with_it": 4.35}, "wavenumbers_cm-1": "106i 145 187 242 294 341 409 622 853 1077 1100 1127 1291 1999 3604", "to_the_nearest_spectators_Å": ["H5–H(l) 3.28", "H3–H(l) 3.73"], "structure_Å": "O1 0.00 0.00 1.81; C2 0.20 -1.31 1.78; H3 -0.84 -1.87 1.70; O4 0.93 -1.76 2.87; H5 1.12 -2.70 2.70; Ir(s) -0.39 0.45 -0.17; Ir(s) 0.97 -1.92 -0.13; H(l) 2.90 -5.44 2.34; H(l) -4.53 -1.77 2.21"}}, "notes": ["Some of the clean face's values are from a cell of another width.", "In RPBE the reactant lies above the free molecule at this structure, so barriers and rates from that state mean little there."], "doubts": ["The barrier to getting through the layer from the gas has no estimate here, and may be what limits this step."], "run_times": ["a search for a fragment's layers with the learned potential PET-MAD (262 atoms): 4,219 s on 16 vCPUs (AMD EPYC).", "anneals by molecular dynamics, and relaxations with a learned potential, and not DFT (182 atoms): 118 s on one shared H100.", "relaxations with a learned potential, and not DFT (182 atoms): 2 s on one shared H100.", "rev-vdW-DF2 relaxation of a slab in our DFT code, 4 runs (182 atoms): 279 to 618 s each on 16 vCPUs (AMD EPYC).", "a run of our DFT code that needed more memory, 3 runs (182 to 187 atoms): 298 to 380 s each on 16 vCPUs (AMD EPYC, Intel Xeon).", "rev-vdW-DF2 single point on a slab in our DFT code, with a search for lower electronic states, 3 runs (182 to 187 atoms): 706 to 1,460 s each on 32 vCPUs (AMD EPYC, Intel Xeon).", "a search for a fragment's poses with the learned potential PET-MAD (155 atoms): 1,364 s on 16 vCPUs (AMD EPYC).", "a search for a step's saddles with the learned potential PET-MAD, 2 runs (155 to 187 atoms): 1,966 to 4,520 s each on 16 vCPUs (Intel Xeon).", "a search for a fragment's poses among spectators with the learned potential PET-MAD (187 atoms): 639 s on 16 vCPUs (Intel Xeon).", "rev-vdW-DF2 search for a saddle and its ends in our DFT code, with the learned potential PET-MAD choosing the steps (187 atoms): 7,356 s on 16 vCPUs (Intel Xeon).", "r²SCAN+rVV10 single point on a slab in our DFT code, with a search for lower electronic states, 2 runs (182 to 187 atoms): 790 to 2,169 s each on 16 vCPUs (Intel Xeon).", "optB88-vdW single point on a slab in our DFT code, with a search for lower electronic states, 2 runs (182 to 187 atoms): 223 to 249 s each on 16 vCPUs (AMD EPYC).", "RPBE single point on a slab in our DFT code, with a search for lower electronic states, 2 runs (182 to 187 atoms): 398 to 694 s each on 16 vCPUs (Intel Xeon).", "rev-vdW-DF2 single point on a slab in our DFT code, with a search for lower electronic states (182 atoms): 252 s on 16 vCPUs (Intel Xeon).", "rev-vdW-DF2 force constants of an adsorbate by finite differences in our DFT code (187 atoms): 1,498 s on 16 vCPUs (AMD EPYC)."]}